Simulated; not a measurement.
{"material": "SrHg", "space_group": "Pm-3m (221)", "method": "Plane-wave PAW DFT in our DFT code, on a perfect, fully ordered crystal, which may really be disordered, or stable only at another pressure or temperature. The main method, r²SCAN, relaxed it at 0 K within its space group, and searched its primitive cell for a lower electronic or magnetic state. Its Fermi surface is in r²SCAN, PBEsol, LAK (the meta-GGA of Lebeda, Aschebrock and Kümmel), HSE06 and r²SCAN with spin–orbit coupling, all from that structure and any moments, with no further search. Spin–orbit coupling is left out unless it's named. The interpolated bands were cut into sheets at a row of energies, for a thermal mean at 295 K, and Chambers's formula was summed over the electrons' semiclassical orbits on them, without magnetic breakdown. Except in any section on phonons, the scattering isn't calculated. Every state is assumed to have either the same mean free path λ or the same relaxation time, whose size then cancels from the weak-field Hall coefficient.", "definitions": "The Hall tensor R is that of E = (R B) × J, and is negative for electrons. Its mean is a third of its trace. The Hall density is 1/|eR|, from that mean, and counts the carriers only for a single round pocket. ρλ is the resistivity times an equal path, and its mean is that of the mean conductivity. The Hall mobility is the size of the mean R over the mean resistivity, so in an anisotropic metal it mixes directions. It's left out where the anisotropy is extreme, or puts it above the mobility for every choice of axes. The ballistic conductance is per area of the named plane. x lies along a, y in the plane of a and b, and z at right angles to both.", "tests": "Our tests, as shares of a Hall tensor's largest component (or of 0.5e-10 m³/C, if that is more), for assumed scattering: in the main method, finer meshes and sheets moved about 4,000 metals' tensors at 0 K by a median 0.3%, about one in 100 by over 10%, and the worst by 56%. Our own sum over the triangles stands in for the orbits where the usual sheets failed, where ρλ differs over tenfold between directions, or where the tensors at 0 and 295 K lie very far apart. In PBEsol, VASP with BoltzTraP2 repeated 131 cells of up to 8 atoms within a median 2.5% for equal paths and 5% for equal times, though a tenth were over about 20% off, and the worst 73%. The finer settings moved the mean transverse magnetoresistance at 100 T nm by a median 0.3% of itself and up to 20%, where it's over 0.001%. HSE06's k-mesh is twice as coarse as the others', and neither it nor the phonons' meshes were tested.", "lab_check": "Our Hall coefficients missed their lab check, which was fixed beforehand for equal paths. In 15 nonmagnetic compounds at room temperature, two of them silicides and none an aluminide, the main method's differed from the measured ones by a median 59%, with one sign wrong, and 5 of 14 elements' signs were wrong too. For equal times the compounds' differed by 57%, with no sign wrong. With the phonons' own scattering they differed by 39%, with no sign wrong, in the 14 that gave a value. Most of the measurements are of films or were read off figures, and three doubtful ones were left out. Other studies of three of our worst misses, which we looked for only afterwards, differ from those used by up to tenfold and lie nearer to ours, so these figures may overstate our errors up to twofold.", "series": ["The Hg–Sr system: Hall coefficients", "Crystals in Pm-3m with 1 Hg and 1 X in the primitive cell: Hall coefficients", "Crystals in Pm-3m with 1 Sr and 1 X in the primitive cell: Hall coefficients"], "doubts": ["Some of these results are doubtful; see the notes after them."], "with_the_phonons'_scattering": {"method": "The linearised Boltzmann equation was solved at 295 K, at each functional's own 0 K lattice and without spin–orbit coupling, with harmonic phonons and their couplings from density-functional perturbation theory. It leaves out thermal expansion, anharmonicity, defects and all other scattering. The mean free path is ρλ over the resistivity, averaged over three axes.", "doubts": ["Some of these results are doubtful; see the notes after them."], "by_method": {"r²SCAN": {"Hall_coefficient_1e-10_m3_C": 0.083, "resistivity_uohm_cm": 17.4, "mean_free_path_nm": 7.82, "Hall_mobility_cm2_V_s": 0.48, "cell_lengths_A": [3.968, 3.968, 3.968]}, "PBEsol": {"Hall_coefficient_1e-10_m3_C": 0.303, "resistivity_uohm_cm": 18.0, "mean_free_path_nm": 8.01, "Hall_mobility_cm2_V_s": 1.7, "cell_lengths_A": [3.92, 3.92, 3.92]}, "RPBE": {"Hall_coefficient_1e-10_m3_C": 0.836, "resistivity_uohm_cm": 22.0, "mean_free_path_nm": 6.84, "Hall_mobility_cm2_V_s": 3.8, "cell_lengths_A": [4.097, 4.097, 4.097]}}, "the_resistivity's_lab_check": "This method missed its lab check. At room temperature the main method differed from the measured phonon-limited resistivities of 10 compounds by a factor of 1.6 on average (7 too low). Studies of one compound can differ by 70%. It differed from 16 less certain values, most of which include defects' resistance, by a factor of 1.9 on average (15 too low).", "notes_on_the_results": {"doubts": ["In r²SCAN the program puts the Hall tensor's numerical error at over 5%."]}}, "Hall_coefficient_at_295_K_for_assumed_scattering_1e-10_m3_C": {"r²SCAN": {"equal_mean_free_paths": 0.485, "equal_relaxation_times": 0.057}, "PBEsol": {"equal_mean_free_paths": 0.573, "equal_relaxation_times": 0.475}, "LAK": {"equal_mean_free_paths": 0.457, "equal_relaxation_times": 0.005}, "HSE06": {"equal_mean_free_paths": 0.577, "equal_relaxation_times": 0.251}, "r²SCAN with spin–orbit coupling": {"equal_mean_free_paths": -0.471, "equal_relaxation_times": 0.181}}, "its_mean_for_equal_paths": {"sign": "The methods disagree on its sign.", "range_across_methods_1e-10_m3_C": 1.05, "as_percent_of_their_mean_size": 200.0, "equal_times_give_the_opposite_sign_in": ["r²SCAN with spin–orbit coupling"]}, "from_that_mean": {"r²SCAN": {"sign": "as of holes", "Hall_density_1e22_per_cm3": 12.9, "Hall_density_per_atom": 4.02, "Hall_mobility_for_each_nm_of_path_cm2_V_s": 0.356}, "PBEsol": {"sign": "as of holes", "Hall_density_1e22_per_cm3": 10.9, "Hall_density_per_atom": 3.41, "Hall_mobility_for_each_nm_of_path_cm2_V_s": 0.391}, "LAK": {"sign": "as of holes", "Hall_density_1e22_per_cm3": 13.7, "Hall_density_per_atom": 4.27, "Hall_mobility_for_each_nm_of_path_cm2_V_s": 0.335}, "HSE06": {"sign": "as of holes", "Hall_density_1e22_per_cm3": 10.8, "Hall_density_per_atom": 3.38, "Hall_mobility_for_each_nm_of_path_cm2_V_s": 0.427}}, "by_band_in_r²SCAN_for_equal_paths": {"about": "The bands near the Fermi level, upwards in energy, but for those with next to no part. Two that a screw axis sticks together on a face of the zone count as one.", "bands": [{"percent_of_the_conductivity": 50.5, "part_of_the_mean_Hall_coefficient_1e-10_m3_C": 2.06}, {"percent_of_the_conductivity": 45.3, "part_of_the_mean_Hall_coefficient_1e-10_m3_C": -1.13}, {"percent_of_the_conductivity": 4.2, "part_of_the_mean_Hall_coefficient_1e-10_m3_C": -0.452}]}, "magnetoresistance": {"about": "The rise of the resistivity in a field, in % and to no finer than 0.001, for equal paths. It depends only on the field times the path. A mean is over fields and currents along x, y and z. These values have no lab check.", "transverse_mean": {"r²SCAN": {"100 T nm": 1.3, "1000 T nm": 31.0}, "PBEsol": {"100 T nm": 1.3, "1000 T nm": 34.0}, "LAK": {"100 T nm": 1.3, "1000 T nm": 32.0}, "HSE06": {"100 T nm": 1.3, "1000 T nm": 32.0}, "r²SCAN with spin–orbit coupling": {"100 T nm": 0.86, "1000 T nm": 29.0}}, "longitudinal_mean": {"r²SCAN": {"100 T nm": 0.4, "1000 T nm": 8.3}, "PBEsol": {"100 T nm": 0.53, "1000 T nm": 11.0}, "LAK": {"100 T nm": 0.42, "1000 T nm": 8.7}, "HSE06": {"100 T nm": 0.38, "1000 T nm": 8.0}, "r²SCAN with spin–orbit coupling": {"100 T nm": 0.18, "1000 T nm": 4.2}}}, "Fermi_surface": {"r²SCAN": {"rho_lambda_1e-16_ohm_m2": 13.6, "mean_speed_1e5_m_s": 8.19, "ballistic_conductance_1e15_S_m2": {"(001)": 0.496, "(110)": 0.557, "(111)": 0.592}}, "PBEsol": {"rho_lambda_1e-16_ohm_m2": 14.6, "mean_speed_1e5_m_s": 7.72, "ballistic_conductance_1e15_S_m2": {"(001)": 0.468, "(110)": 0.519, "(111)": 0.543}}, "LAK": {"rho_lambda_1e-16_ohm_m2": 13.7, "mean_speed_1e5_m_s": 8.16, "ballistic_conductance_1e15_S_m2": {"(001)": 0.497, "(110)": 0.556, "(111)": 0.589}}, "HSE06": {"rho_lambda_1e-16_ohm_m2": 13.5, "mean_speed_1e5_m_s": 9.01, "ballistic_conductance_1e15_S_m2": {"(001)": 0.497, "(110)": 0.561, "(111)": 0.601}}, "r²SCAN with spin–orbit coupling": {"rho_lambda_1e-16_ohm_m2": 16.6, "mean_speed_1e5_m_s": 7.44, "ballistic_conductance_1e15_S_m2": {"(001)": 0.41, "(110)": 0.455, "(111)": 0.481}}}, "at_0_K": {"Hall_coefficient_1e-10_m3_C": {"r²SCAN": {"equal_mean_free_paths": 0.491, "equal_relaxation_times": 0.061}}, "largest_change_of_a_component_with_finer_meshes_and_sheets_in_r²SCAN": {"equal_mean_free_paths": {"1e-10_m3_C": 0.001, "percent_of_the_largest_component": 0.2}, "equal_relaxation_times": {"1e-10_m3_C": 0.0, "percent_of_the_largest_component": 0.6}}}, "copper_calculated_likewise": {"Hall_coefficient_at_295_K_1e-10_m3_C": {"with_the_phonons'_scattering": {"r²SCAN": -0.399, "PBEsol": -0.389, "RPBE": -0.477}, "equal_mean_free_paths": {"r²SCAN": -0.357, "PBEsol": -0.358, "LAK": -0.35, "HSE06": -0.375}, "equal_relaxation_times": {"r²SCAN": -0.452, "PBEsol": -0.453, "LAK": -0.444, "HSE06": -0.472}}, "transverse_magnetoresistance_at_100_T_nm_percent": {"r²SCAN": 0.027, "PBEsol": 0.027, "LAK": 0.027, "HSE06": 0.028}}, "structure_in_r²SCAN": {"conventional_cell": {"lengths_A": [3.9682, 3.9682, 3.9682], "angles_deg": [90.0, 90.0, 90.0]}, "primitive_vectors_A": [[3.9682, 0.0, 0.0], [0.0, 3.9682, 0.0], [0.0, 0.0, 3.9682]], "fractional_sites": [["Sr", 0.0, 0.0, 0.0], ["Hg", 0.5, 0.5, 0.5]]}, "notes_on_the_results": {"doubts": ["In r²SCAN its bands' parts of the mean Hall coefficient for equal paths nearly cancel, so unequal scattering could change even its sign."]}, "run_times": ["r²SCAN relaxation of the crystal, with a search for lower electronic states, in our DFT code (2 atoms): 36 s on 32 vCPUs (Intel Xeon).", "r²SCAN Fermi sheets at 295 K, with their orbits in a magnetic field, in our DFT code (2 atoms): 107 s on 16 vCPUs (Intel Xeon).", "r²SCAN Fermi sheets at 0 K, with their orbits in a magnetic field, in our DFT code, 2 runs (2 atoms): 9 to 14 s each on 16 vCPUs (AMD EPYC).", "PBEsol Fermi sheets at 295 K, with their orbits in a magnetic field, in our DFT code (2 atoms): 36 s on 16 vCPUs (AMD EPYC).", "LAK Fermi sheets at 295 K, with their orbits in a magnetic field, in our DFT code (2 atoms): 93 s on 16 vCPUs (Intel Xeon).", "HSE06 Fermi sheets at 295 K, with their orbits in a magnetic field, in our DFT code (2 atoms): 64 s on 16 vCPUs (Intel Xeon).", "r²SCAN with spin–orbit coupling Fermi sheets at 295 K, with their orbits in a magnetic field, in our DFT code (2 atoms): 36 s on 16 vCPUs (AMD EPYC).", "r²SCAN phonons and their Hall coefficient, in our DFT code (2 atoms): 551 s on 32 vCPUs (Intel Xeon).", "PBEsol relaxation of the crystal, with a search for lower electronic states, in our DFT code (2 atoms): 14 s on 32 vCPUs (Intel Xeon).", "PBEsol phonons and their Hall coefficient, in our DFT code (2 atoms): 237 s on 32 vCPUs (Intel Xeon).", "RPBE relaxation of the crystal, with a search for lower electronic states, in our DFT code (2 atoms): 16 s on 32 vCPUs (Intel Xeon).", "RPBE phonons and their Hall coefficient, in our DFT code (2 atoms): 145 s on 32 vCPUs (Intel Xeon)."]}